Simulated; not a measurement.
{"formula": "Ba7AgSb2O2", "space_group": "I4/mmm", "property": "altermagnetism and spin splitting", "method": {"name": "r²SCAN+rVV10", "program": "dft", "known_error": "Its classing of a given order agreed with a second analysis for all 137 antiferromagnets in our tests, so it is as sure as the calculated order and structure."}, "notes": ["These values belong to the calculated collinear order, which may well not be the real one, and another order would have others.", "In the calculated order, spins are opposed in half of the Ag–Ag pairs at 5.31 Å and in all at 7.52 Å. The real crystal's pattern can be another.", "The values leave out spin–orbit coupling.", "The remaining notes are on the crystal's structure and ground state.", "r²SCAN+rVV10 can give a metal moments that are too large, or that the real one lacks, and can choose the wrong order."], "caution": "The crystal's structure or ground state is in some doubt; see the notes after the results.", "structure": {"cell": {"a": 5.314, "c": 29.041}, "sites": [["Ba", "2a", 0, 0, 0], ["Ba", "4e", 0, 0, 0.2007], ["Ba", "8g", 0, 0.5, 0.096], ["Ag", "2b", 0, 0, 0.5], ["Sb", "4e", 0, 0, 0.3209], ["O", "4e", 0, 0, 0.096]], "relaxed_in": "r²SCAN+rVV10", "starting_structure": "a calculated one from the Alexandria database"}, "values": {"is_altermagnet": false, "largest_spin_moment_within_a_sphere_μB": 0.32}, "ground_state": {"method": "r²SCAN+rVV10", "program": "dft", "energy_above_hull_meV_per_atom": 41, "magnetic_order": "antiferromagnetic"}, "notes_on_the_results": {"notes": ["It isn't an altermagnet, since a translation takes one spin's atoms to the other's, which makes the two spins' bands the same at every k-point. None of the orders that were searched is one.", "The remaining notes are on the crystal's structure and ground state.", "In its magnetic order, a distortion strains the crystal by up to 0.4% and shifts atoms by up to 0.03 Å, which is averaged out in the structure that is given.", "The ground state's bands, in r²SCAN+rVV10, touch or overlap only slightly, and that functional can close a real gap."]}}